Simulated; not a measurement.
{"formula": "Sc2MoO6", "space_group": "P4_2/mnm", "property": "electronic permittivity and Born charges", "method": {"name": "HSE06 perturbation theory, with the ions held, on the structure from r²SCAN", "program": "dft", "known_error": "In our tests of HSE06 on 19 crystals without moments, the electronic permittivity was typically 2% from the measured one, and at worst 35% too low."}, "notes": ["The indices and the reflectance, at normal incidence, hold well below the gap and above the vibrations, and the polarisability is by Clausius and Mossotti's relation. A single permittivity is a mean over directions, and the single index and the reflectance follow from the mean electronic permittivity. The principal indices are listed lowest first, and the birefringence is their spread.", "Tensors have x along a and y in the plane of a and b, and a Born tensor is that of the atom at its site's listed position, with a row for each direction of the field. An element's sites are numbered in the structure's order.", "The structure's stability wasn't tested in HSE06.", "The remaining notes are on the crystal's structure and ground state.", "The gap in r²SCAN is typically 20 to 30% too narrow, by our tests."], "values": {"electronic_permittivity": 5.01, "refractive_index": 2.24, "principal_refractive_indices": [2.208, 2.208, 2.296], "birefringence": 0.088, "reflectance_below_the_gap": 0.146, "electronic_polarisability_Å3_per_formula_unit": 14.4, "electronic_permittivity_tensor": [[4.88, 0, 0], [0, 4.88, 0], [0, 0, 5.27]], "born_charges_e": [{"site": "Sc", "mean": 4.52, "tensor": [[4.34, 0.53, 0], [0.53, 4.34, 0], [0, 0, 4.88]]}, {"site": "Mo", "mean": 8.15, "tensor": [[7.81, 0.84, 0], [0.84, 7.81, 0], [0, 0, 8.82]]}, {"site": "O1", "mean": -2.94, "tensor": [[-3.32, -2.03, 0], [-2.03, -3.32, 0], [0, 0, -2.17]]}, {"site": "O2", "mean": -2.83, "tensor": [[-2.46, -1.18, -0.85], [-1.18, -2.46, -0.85], [-0.69, -0.69, -3.56]]}]}, "structure": {"cell": {"a": 4.752, "c": 9.309}, "sites": [["Sc", "4e", 0, 0, 0.3333], ["Mo", "2a", 0, 0, 0], ["O", "4f", 0.2875, 0.2875, 0], ["O", "8j", 0.3101, 0.3101, 0.3472]], "relaxed_in": "r²SCAN", "starting_structure": "a calculated one from the Alexandria database"}, "ground_state": {"method": "r²SCAN", "program": "dft", "energy_above_hull_meV_per_atom": 50, "magnetic_order": "none"}, "run_times": {"this_property": ["HSE06 single point (18 atoms, 18 k-points): 10 s on 16 vCPUs (AMD EPYC).", "HSE06 DFPT permittivity and Born charges with their ground state (18 atoms, 18 k-points): 2.6 min on 16 vCPUs (AMD EPYC).", "Together these used 44 vCPU-minutes."]}}